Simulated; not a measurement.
{"formula": "FeAsO", "space_group": "P2_1/c", "property": "plasma frequency and Fermi velocity", "method": {"name": "r²SCAN", "program": "The DFT code and BoltzTraP2 26.3.1", "known_error": "In our tests on 28 metals, its plasma frequencies missed the measured ones by 13% in the median and were mostly too high, most of all in the magnets Fe and FeSn, at 1.7 and 2.6 times the measured."}, "notes": ["BoltzTraP2 interpolated the bands from 1414 irreducible k-points. The sums over the Fermi surface are at 300 K, without spin–orbit coupling. The plasma frequency is Drude's, unscreened. All electrons are taken to have one mean free path λ, which isn't calculated. Correlations that make electrons heavier are left out.", "These are the figures of the magnetic order that is given, and can change much with that order.", "The remaining notes are on the crystal's structure and ground state.", "Without a U, r²SCAN can turn an insulating oxide or halide with moments into a metal.", "r²SCAN can give a metal moments that are too large, or that the real one lacks, and can choose the wrong order."], "structure": {"cell": {"a": 5.509, "b": 5.331, "c": 5.503, "beta": 101.26}, "sites": [["Fe", "4e", 0.2069, 0.018, 0.2244], ["As", "4e", 0.342, 0.596, 0.1701], ["O", "4e", 0.1464, 0.1106, 0.8376]], "relaxed_in": "r²SCAN", "starting_structure": "a calculated one from the Alexandria database"}, "values": {"plasma_frequency_eV": 1.66, "rms_fermi_velocity_1e5_m_per_s": 2.68, "resistivity_times_mean_free_path_1e-16_ohm_m2": 49.7, "lowest_plasma_frequency_eV": 1.06, "highest_plasma_frequency_eV": 1.92, "resistivity_times_mean_free_path_along_best_axis_1e-16_ohm_m2": 38.4, "resistivity_times_mean_free_path_along_worst_axis_1e-16_ohm_m2": 107}, "ground_state": {"method": "r²SCAN", "program": "dft", "energy_above_hull_meV_per_atom": 405, "magnetic_order": "antiferromagnetic"}, "notes_on_the_results": {"notes": ["The plasma frequency is 1.92 eV at 14° from c, 1.87 along b and 1.06 at 14° from the normal to the bc plane, with a root mean square of 1.66. On their own k-mesh, these sums have 0.19 states per eV and atom at the Fermi level.", "The resistivity times λ is 38.4 × 10⁻¹⁶ Ω m² at 11° from c, 39.9 along b and 107 at 11° from the normal to the bc plane, with a harmonic mean of 49.7."]}, "run_times": {"this_property": ["r²SCAN single point with band energies, 9 runs (24 atoms, 320 k-points, spin-polarised): from 59 s (bands at 76 k-points) to 2.5 min (bands at 471 k-points) on 16 vCPUs (AMD EPYC), summing to 18 min.", "BoltzTraP2, band interpolation and Boltzmann transport, 4 runs (24 atoms, 16 bands): from 4 s (76 irreducible k-points) to 10 s (1,414 irreducible k-points) on 4 vCPUs, summing to 23 s.", "Together these used 4.7 vCPU-hours."]}}